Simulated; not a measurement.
{"formula": "CsNaTiO3", "space_group": "Cmcm", "property": "spin–orbit splittings at the band edges", "method": {"name": "r²SCAN with spin–orbit coupling", "program": "dft", "known_error": "In our tests on 11 semiconductors with no atom heavier than tellurium, r²SCAN's split-off energies were typically 5% under the measured ones (in Carrier and Wei, arXiv:cond-mat/0403409), while its gaps are usually too narrow, and its spin splittings have had only one test against measurement (Sakano et al., arXiv:1205.3005)."}, "notes": ["The bands, and so the gap, were made self-consistent with spin–orbit coupling, with no atom moved.", "The crystal has an inversion, which with time reversal keeps every level twofold, so no band's spins are split.", "Coordinates of k are in the reciprocal axes of the conventional cell.", "The remaining notes are on the crystal's structure and ground state.", "In a wide-gap oxide of Ti, V, Nb, Ta, Mo or W, the gap in r²SCAN is typically 0 to 15% below the measured edge of absorption, by our tests."], "values": {"r²SCAN_gap_without_the_coupling_eV": 3.94, "r²SCAN_gap_with_the_coupling_eV": 3.94, "valence_top_at": "zone-boundary point k = (0, 1, 0)", "conduction_bottom_at": "Γ", "valence_spin_splitting_meV": 0, "valence_spin_splitting_coefficient_α_eV_Å": 0, "conduction_spin_splitting_meV": 0, "conduction_spin_splitting_coefficient_α_eV_Å": 0}, "structure": {"cell": {"a": 6.007, "b": 11.207, "c": 5.627}, "sites": [["Cs", "4c", 0, 0.2317, 0.25], ["Na", "4c", 0, 0.9265, 0.25], ["Ti", "4c", 0, 0.5484, 0.25], ["O", "4c", 0, 0.7045, 0.25], ["O", "8e", 0.2885, 0, 0]], "relaxed_in": "r²SCAN", "starting_structure": "a calculated one from the Materials Project"}, "ground_state": {"method": "r²SCAN", "program": "dft", "energy_above_hull_meV_per_atom": 0, "magnetic_order": "none"}, "notes_on_the_results": {"notes": ["Without the coupling, neither edge is a threefold level that lies clear of the other bands, so no split-off energy is given."]}, "run_times": {"this_property": ["r²SCAN+SOC single point with band energies (12 atoms, 48 k-points, with a search for the band edges over many further k-points): 16 s on 16 vCPUs (AMD EPYC)."]}}